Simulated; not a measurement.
{"formula": "Ca2AgAuBi2", "space_group": "Pm", "property": "electric field gradients and quadrupole couplings", "method": {"name": "r²SCAN+rVV10", "program": "dft", "known_error": "These runs use's own PAW data, which differ from the ground state's."}, "notes": ["Spin–orbit coupling is left out, which can move the gradients at and beside Au and Bi. In our tests it moved some heavy elements' by next to nothing, and Bi's in Bi₂Se₃ by over half."], "caution": "Some of these results are doubtful; see the notes after them.", "values": {"sites": {"Ca1": {"Vzz_1e21_V_per_m2": 0.62, "asymmetry": 0.07, "isotope": "43Ca", "quadrupole_coupling_size_MHz": 0.609, "highest_NQR_line_MHz": 0.13}, "Ca2": {"Vzz_1e21_V_per_m2": 0.76, "asymmetry": 0.13, "isotope": "43Ca", "quadrupole_coupling_size_MHz": 0.749, "highest_NQR_line_MHz": 0.16}, "Ca3": {"Vzz_1e21_V_per_m2": -0.83, "asymmetry": 0.89, "isotope": "43Ca", "quadrupole_coupling_size_MHz": 0.816, "highest_NQR_line_MHz": 0.16}, "Ca4": {"Vzz_1e21_V_per_m2": -0.05, "asymmetry": 0.53, "isotope": "43Ca", "quadrupole_coupling_size_MHz": 0.053, "highest_NQR_line_MHz": 0.011}, "Ca5": {"Vzz_1e21_V_per_m2": -0.81, "asymmetry": 0.95, "isotope": "43Ca", "quadrupole_coupling_size_MHz": 0.799, "highest_NQR_line_MHz": 0.155}, "Ca6": {"Vzz_1e21_V_per_m2": -0.75, "asymmetry": 0.09, "isotope": "43Ca", "quadrupole_coupling_size_MHz": 0.744, "highest_NQR_line_MHz": 0.159}, "Ca7": {"Vzz_1e21_V_per_m2": 0.62, "asymmetry": 0.08, "isotope": "43Ca", "quadrupole_coupling_size_MHz": 0.613, "highest_NQR_line_MHz": 0.131}, "Ca8": {"Vzz_1e21_V_per_m2": -0.79, "asymmetry": 0.93, "isotope": "43Ca", "quadrupole_coupling_size_MHz": 0.781, "highest_NQR_line_MHz": 0.152}, "Ag1": {"Vzz_1e21_V_per_m2": 0.4, "asymmetry": 0.38}, "Ag2": {"Vzz_1e21_V_per_m2": 0.16, "asymmetry": 0.74}, "Ag3": {"Vzz_1e21_V_per_m2": -0.2, "asymmetry": 0.52}, "Ag4": {"Vzz_1e21_V_per_m2": 0.63, "asymmetry": 0.37}, "Au1": {"Vzz_1e21_V_per_m2": 0.43, "asymmetry": 0.78, "isotope": "197Au", "quadrupole_coupling_size_MHz": 5.7, "highest_NQR_line_MHz": 3.13}, "Au2": {"Vzz_1e21_V_per_m2": -0.96, "asymmetry": 0.31, "isotope": "197Au", "quadrupole_coupling_size_MHz": 12.7, "highest_NQR_line_MHz": 6.47}, "Au3": {"Vzz_1e21_V_per_m2": 0.63, "asymmetry": 0.23, "isotope": "197Au", "quadrupole_coupling_size_MHz": 8.29, "highest_NQR_line_MHz": 4.18}, "Au4": {"Vzz_1e21_V_per_m2": null}, "Bi1": {"Vzz_1e21_V_per_m2": 14.2, "asymmetry": 0.89, "Vzz_axis": "along b", "isotope": "209Bi", "quadrupole_coupling_size_MHz": 144, "highest_NQR_line_MHz": 22.5}, "Bi2": {"Vzz_1e21_V_per_m2": 12.4, "asymmetry": 0.08, "Vzz_axis": "towards a neighbouring Au", "isotope": "209Bi", "quadrupole_coupling_size_MHz": 126, "highest_NQR_line_MHz": 21.1}, "Bi3": {"Vzz_1e21_V_per_m2": -14.5, "asymmetry": 0.04, "Vzz_axis": "towards a neighbouring Ag", "isotope": "209Bi", "quadrupole_coupling_size_MHz": 148, "highest_NQR_line_MHz": 24.7}, "Bi4": {"Vzz_1e21_V_per_m2": -14.4, "asymmetry": 0.86, "Vzz_axis": "at 34° to its shortest bond (to Ag)", "isotope": "209Bi", "quadrupole_coupling_size_MHz": 147, "highest_NQR_line_MHz": 23.0}, "Bi5": {"Vzz_1e21_V_per_m2": -1.68, "asymmetry": 0.41, "Vzz_axis": "at 30° to its shortest bond (to Au)", "isotope": "209Bi", "quadrupole_coupling_size_MHz": 17.1, "highest_NQR_line_MHz": 2.81}, "Bi6": {"Vzz_1e21_V_per_m2": 14.1, "asymmetry": 0.98, "isotope": "209Bi", "quadrupole_coupling_size_MHz": 144, "highest_NQR_line_MHz": 22.0}, "Bi7": {"Vzz_1e21_V_per_m2": 13.1, "asymmetry": 0.25, "Vzz_axis": "towards a neighbouring Au", "isotope": "209Bi", "quadrupole_coupling_size_MHz": 134, "highest_NQR_line_MHz": 22.2}, "Bi8": {"Vzz_1e21_V_per_m2": 12.9, "asymmetry": 0.11, "Vzz_axis": "towards a neighbouring Au", "isotope": "209Bi", "quadrupole_coupling_size_MHz": 131, "highest_NQR_line_MHz": 21.8}}}, "structure": {"cell": {"a": 8.425, "b": 4.862, "c": 16.125, "beta": 100.03}, "sites": [["Ca", "1a", 0, 0, 0], ["Ca", "1a", 0.2477, 0, 0.7498], ["Ca", "1a", 0.4959, 0, 0.4986], ["Ca", "1a", 0.7493, 0, 0.2499], ["Ca", "1b", 0.0051, 0.5, 0.5028], ["Ca", "1b", 0.2524, 0.5, 0.252], ["Ca", "1b", 0.5013, 0.5, 0.9994], ["Ca", "1b", 0.7543, 0.5, 0.7513], ["Ag", "1a", 0.0636, 0, 0.1881], ["Ag", "1a", 0.563, 0, 0.6878], ["Ag", "1a", 0.8134, 0, 0.4387], ["Ag", "1b", 0.5625, 0.5, 0.1873], ["Au", "1a", 0.3121, 0, 0.9365], ["Au", "1b", 0.0639, 0.5, 0.6892], ["Au", "1b", 0.3121, 0.5, 0.4381], ["Au", "1b", 0.8138, 0.5, 0.9371], ["Bi", "1a", 0.1236, 0, 0.3752], ["Bi", "1a", 0.3753, 0, 0.1254], ["Bi", "1a", 0.6252, 0, 0.8749], ["Bi", "1a", 0.8744, 0, 0.6255], ["Bi", "1b", 0.1264, 0.5, 0.8759], ["Bi", "1b", 0.3775, 0.5, 0.6263], ["Bi", "1b", 0.6273, 0.5, 0.3756], ["Bi", "1b", 0.8762, 0.5, 0.126]], "relaxed_in": "r²SCAN+rVV10", "starting_structure": "a calculated one from the Open Quantum Materials Database"}, "ground_state": {"method": "r²SCAN+rVV10", "program": "dft", "energy_above_hull_meV_per_atom": 18, "magnetic_order": "none"}, "notes_on_the_results": {"notes": ["The gradients are for atoms at rest. Vzz is the tensor's principal value of largest size. A coupling is the size of eQVzz/h, for the isotope's tabulated quadrupole moment Q (Stone, IAEA, INDC(NDS)-0833, 2021, and for Bi arXiv:2503.19488). A site's number counts its element's sites in the structure's order.", "In 10²¹ V/m², Vzz comes out as −0.16 (asymmetry 0.95) at Au4. That isn't given as a value, since it changes much with the k-points.", "At Bi5, a coarser mesh of k-points changes the gradient by 14%.", "By Löwdin's projections in the DFT code, Bi1's p orbital along the axis of Vzz holds 1.28 electrons, and the two across it 1.34 each on average; Bi3's p orbital along the axis of Vzz holds 1.34 electrons, and the two across it 1.29 each on average; Bi4's p orbital along the axis of Vzz holds 1.36 electrons, and the two across it 1.31 each on average. These counts move charge from anions to cations, so they compare only between sites with like neighbours, and to about 0.03 electron. In our tests an imbalance of under 0.2 electron followed the gradient poorly.", "The gradient at Au1, Au2 and Au3 is less sure than the known error says. Those of linear gold(I) were 11 to 38% too small, and those of square-planar gold(III) up to 1.9 mm/s off, most of all where the measured one is near zero.", "At Ca1, Ca2, Ca3, Ca4, Ca5, Ca6, Ca7, Ca8, Ag1, Ag2, Ag3, Ag4, Au1, Au2 and Au3, a coarser mesh of k-points may change the gradient by up to a quarter, or by 0.04 × 10²¹ V/m² where it is small.", "Where the asymmetry is near 1, Vzz's sign and axis say little.", "The remaining notes are on the crystal's structure and ground state.", "The ground state's bands, in r²SCAN+rVV10, touch or overlap only slightly, and that functional can close a real gap.", "Spin–orbit coupling takes the ground state's density of states at the Fermi level from 0.03 to 0.08 per eV per atom."]}, "run_times": {"this_property": ["r²SCAN+rVV10 single point with electric field gradients (24 atoms, 288 k-points): 87 s on 16 vCPUs (Intel Xeon).", "r²SCAN+rVV10 single point with electric field gradients on a coarser k-mesh as a check (24 atoms, 144 k-points): 1.7 min on 16 vCPUs (Intel Xeon).", "r²SCAN+rVV10 single point (24 atoms, 144 k-points): 80 s on 16 vCPUs (AMD EPYC).", "Together these used 71 vCPU-minutes."]}}